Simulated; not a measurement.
{"formula": "LaCo", "space_group": "R-3m", "property": "relaxed structure and formation energy", "method": {"name": "r²SCAN+rVV10", "program": "dft"}, "notes": ["A learned potential took the relaxation's first steps, and DFT finished it. No distortion of lower symmetry was looked for, except any that an order of spins or orbitals brings, so the crystal may be unstable against one.", "The hull is built from a list of measured and predicted phases of these elements, in the same method. Most of those were relaxed by a learned potential and then loosely by DFT, which in a few left the potential's cell as it was.", "In our tests the cohesive energies of 22 transition metals missed by 0.4 eV per atom on average, and a compound carries its elements' errors in proportion.", "The states at the Fermi level are averaged over about 0.1 eV.", "r²SCAN puts the magnetic metals Cr, Fe and Co too low in energy beside many of their compounds, so one that has been made can seem unstable, most of all where that element is among its competing phases. In our tests, the formation energies of CoSb, Co₂P, Zr₂Co, HfCo₂, FeGe, FeSi and Cr₃Si lay about 0.1 to 0.2 eV per atom above measured ones, but those of Pt's alloys with Cr or Fe (CrPt₃, FePt, FePt₃ and Fe₃Pt) lay about as far below.", "r²SCAN+rVV10 can give a metal moments that are too large, or that the real one lacks, and can choose the wrong order."], "structure": {"cell": {"a": 4.009, "c": 21.716}, "sites": [["La", "6c", 0, 0, 0.092], ["Co", "6c", 0, 0, 0.3332]], "relaxed_in": "r²SCAN+rVV10", "before_relaxation": {"source": "a calculated one from the Open Quantum Materials Database", "space_group": "R-3m", "cell": {"a": 4.005, "c": 21.835}, "sites": [["La", "6c", 0, 0, 0.0849], ["Co", "6c", 0, 0, 0.3325]]}}, "values": {"formation_energy_eV_per_atom": -0.001, "energy_above_hull_meV_per_atom": 54, "cohesive_energy_eV_per_atom": 4.61, "band_gap_eV": 0.0, "states_at_fermi_level_per_eV_per_atom": 0.73, "unenhanced_sommerfeld_coefficient_mJ_per_K2_per_mol_of_atoms": 1.71, "density_g_per_cm3": 6.52, "volume_Å3_per_atom": 25.19, "magnetic_order": "ferromagnetic", "kind_of_order_is_decided_in_this_method": true, "net_moment_μB_per_formula_unit": 1.98, "dimensions_of_bonding": 3, "is_polar": false, "nearest_neighbours_Å": {"Co–Co": 2.31, "La–Co": 3.06}, "neighbours": {"La": "6 Co at 3.06 Å and 10 La (4 at 3.99 and 6 at 4.01 Å)", "Co": "3 Co at 2.31 Å and 6 La at 3.06 Å"}, "lowest_mixture_of_other_formulas": [{"formula": "La4Co", "space_group": "I4_1/amd", "share_of_atoms": 0.588, "formation_energy_eV_per_atom": -0.035, "structure_is_from": "Alexandria"}, {"formula": "LaCo13", "space_group": "Fm-3c", "share_of_atoms": 0.412, "formation_energy_eV_per_atom": -0.007, "structure_is_from": "the Materials Project"}], "energy_above_that_mixture_meV_per_atom": 22}, "notes_on_the_results": {"notes": ["The crystal's strongest bonds, judged by their lengths, formed layers before its relaxation, and now form a three-dimensional network. A bond that joins them, La–La, has shortened from 4.25 to 3.99 Å.", "The formation energy is relative to double hcp La and ferromagnetic fcc Co (lower in r²SCAN+rVV10 than its usual form).", "The crystal lies 54 meV per atom above another structure of this formula, one from our own calculations in space group P6_3/mmc. That structure has a formation energy of −0.054 eV per atom and 22.8 Å³ per atom, and is listed with 4 atoms in its primitive cell. On its own mesh of k-points, that structure's gap is zero in r²SCAN+rVV10."], "on_the_method": {"known_error": "On compounds with a large volume per atom in our tests, it missed measured formation enthalpies by 0.06 eV per atom and volumes by 1.7% on average. Its competing phases and elements may have used any of our builds. Put on one zero, their energies agreed within 0.13 meV per atom in nine of ten, but about one magnetic run in fifty ended in another state."}}, "run_times": {"relaxation_and_ground_state": ["The learned potential PET-OMat, first guess at the structure, which DFT may not use (4 atoms): 8 s on 4 vCPUs (Intel Xeon).", "r²SCAN+rVV10 single point, 6 runs: from 8 s (4 atoms, 392 k-points, light settings) to 18 s (8 atoms, 196 k-points, spin-polarised, light settings) on 4 vCPUs (AMD EPYC), summing to 78 s.", "r²SCAN+rVV10 single point, 7 runs (spin-polarised): from 9 s (8 atoms, 196 k-points, light settings) to 90 s (8 atoms, 1,568 k-points) on 16 vCPUs (AMD EPYC), summing to 3.5 min.", "r²SCAN+rVV10 relaxation, 5 runs (spin-polarised): from 15 s (4 atoms, 400 k-points, 7 steps) to 33 s (8 atoms, 200 k-points, 9 steps) on 16 vCPUs (AMD EPYC), summing to 2.1 min.", "r²SCAN+rVV10 relaxation (4 atoms, 400 k-points, 6 steps): 19 s on 4 vCPUs (AMD EPYC).", "r²SCAN+rVV10 single point (4 atoms, 392 k-points, spin-polarised, light settings): 2.4 min on 4 vCPUs (AMD EPYC).", "r²SCAN+rVV10 single point with band energies (4 atoms, 2,646 k-points, bands at 213 k-points, spin-polarised): 21 s on 16 vCPUs (AMD EPYC).", "Together these used 1.9 vCPU-hours."]}}